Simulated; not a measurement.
{"formula": "InNbO4", "space_group": "P2/c", "property": "the elastic constants, and the bulk, shear and Young's moduli", "method": {"name": "small strains, starting from the crystal as relaxed in vdW-DF-cx", "program": "VASP 6.6.1", "run_in": "vdW-DF-cx", "as_run": ["VASP strained the relaxed crystal, in vdW-DF-cx."], "in_general": "The cell is strained slightly along each independent direction, its atoms are relaxed, and the elastic constants are read from the stresses, in the ground state's own method and magnetic order. The moduli are Hill's means for a dense polycrystal at 0 K. They say how a perfect crystal gives at first, and nothing of when it yields or breaks. Our DFT code, VASP or ABINIT gives the forces and stresses, and our own scripts fit the constants to them. Outside our DFT code they also relax the atoms, and they correct VASP's stress for its cutoff."}, "notes": ["VASP strained the relaxed crystal, in vdW-DF-cx."], "structure": {"cell": {"a": 4.856, "b": 5.805, "c": 5.153, "beta": 91.02}, "sites": [["In", "2e", 0, 0.1817, 0.25], ["Nb", "2f", 0.5, 0.6776, 0.25], ["O", "4g", 0.2414, 0.1176, 0.5985], ["O", "4g", 0.2843, 0.3991, 0.0613]], "relaxed_in": "vdW-DF-cx", "starting_structure": "a measured one from the Crystallography Open Database"}, "values": {"bulk_modulus_in_GPa": 171, "shear_modulus_in_GPa": 64, "Young's_modulus_in_GPa": 170}, "notes_on_the_results": {"notes": ["Elastic constants in GPa (atoms relaxed under strains of about 1%, x along a and y in the plane of a and b): C₁₁ = 249, C₁₂ = 145, C₁₃ = 144, C₂₂ = 234, C₂₃ = 105, C₃₃ = 274, C₄₄ = 66.1, C₅₅ = 85.6, C₆₆ = 59.5, C₁₅ = 1.1, C₂₅ = −9.5, C₃₅ = 18.8, C₄₆ = −13.0.", "A polycrystal, by Hill's mean: bulk modulus 171 GPa, shear modulus 63.8 GPa, Young's modulus 170 GPa, Poisson's ratio 0.33."]}, "run_times": {"this_calculation": ["The learned potential PET-OMat, finite-difference Hessian to precondition DFT's relaxation, 9 runs (12 atoms): 9 to 13 s each on 4 vCPUs (AMD EPYC), summing to 1.8 min.", "VASP, vdW-DF-cx relaxation in a fixed cell for the elastic constants, 9 runs (12 atoms, 128 k-points): from 4.4 min (3 steps) to 8.9 min (4 steps) on 16 vCPUs (AMD EPYC), summing to 57 min.", "Together these used 15 vCPU-hours."]}}